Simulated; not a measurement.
{"formula": "LiAgHgCl4", "space_group": "Imma", "property": "refractive index and optical absorption", "method": {"name": "r²SCAN by independent particles, moved to HSE06's gap, without excitons, local fields, phonons or spin–orbit coupling", "program": "dft", "known_error": "In our tests on 54 crystals with direct gaps over 1.2 eV, it missed the refractive index measured below the gap by 3% on average, while Abbe numbers were about a quarter too high, and absorption near the edge was often only half the measured."}, "notes": ["If p, d or f levels of Hg form a band edge, spin–orbit coupling mixes them, which can brighten a weak or forbidden transition, though not one that parity forbids.", "The onsets share the error of HSE06's gap. In our tests on 80 compounds of Cu or Ag, HSE06 missed the measured gap by 0.35 eV on average, and was usually too narrow.", "The remaining notes are on the crystal's structure and ground state.", "r²SCAN puts Cu's and Ag's filled d levels too high, so such a compound's gap is typically 1 to 2 eV too narrow, and can close."], "structure": {"cell": {"a": 7.656, "b": 7.849, "c": 11.078}, "sites": [["Li", "4a", 0, 0, 0], ["Ag", "4c", 0.25, 0.25, 0.25], ["Hg", "4e", 0, 0.25, 0.629], ["Cl", "8h", 0, 0.0066, 0.2319], ["Cl", "8i", 0.2302, 0.25, 0.0024]], "relaxed_in": "r²SCAN", "starting_structure": "a calculated one from the Alexandria database"}, "values": {"refractive_index_at_long_wavelengths": 1.93, "electronic_permittivity": 3.74, "refractive_index_at_589_nm": 2.02, "refractive_index_at_589_nm_by_polarisation": {"along a": 1.99, "along b": 2.05, "along c": 2.03}, "birefringence_at_long_wavelengths": 0.028, "birefringence_at_589_nm": 0.055, "abbe_number": null, "onset_of_direct_absorption_at_1_per_μm_eV": 2.84, "onset_above_band_gap_eV": 0.37, "onset_of_direct_absorption_at_10_per_μm_eV": 3.45, "direct_absorption_at_589_nm_per_μm": 0, "efficiency_of_an_ideal_solar_cell_0.5_μm_thick_by_direct_absorption_percent": 7.0}, "ground_state": {"method": "r²SCAN", "program": "dft", "energy_above_hull_meV_per_atom": 28, "magnetic_order": "none"}, "notes_on_the_results": {"notes": ["Every transition is moved up by 1.00 eV, which makes the least direct gap 2.47 eV, as in HSE06. That is also its band gap.", "The transition across r²SCAN's least direct gap, at Γ, is forbidden or nearly so: its Kane energy 2|p|²/m is under 0.01 eV. The first transition at that point whose mean Kane energy is 1 eV or more lies 0.39 eV higher.", "Direct absorption that is under 1 per μm, but can still matter in a thick piece, begins at the least direct gap of 2.47 eV.", "The polarisations' onsets lie close together: their spread, from where one reaches 1 per μm to where all do, is 0.05 eV.", "Up to 9 eV, the mean ε₂, smoothed by 0.1 eV, has peaks of 2.6 at 3.9 eV and 2.3 at 5.1 eV.", "The mean index rises by 0.0998 from 656 to 486 nm, for an Abbe number of 10.2, which doesn't count, since the crystal absorbs at or near those wavelengths.", "Sunlight (AM1.5G) offers 6.6 mA/cm² above the band gap of 2.47 eV, of which a film 500 nm thick on a mirror, with no reflection at its front, absorbs 3.5. With only the radiative loss of a perfect absorber with that gap, a film's efficiency would be 7.0%."]}, "run_times": {"this_property": ["HSE06 single point with band energies (14 atoms, 48 k-points, bands at 4 k-points): 52 s on 16 vCPUs (Intel Xeon).", "r²SCAN single point with independent-particle optics (14 atoms, 48 k-points, 12-point k-mesh for the optics, 132 bands, k·p interpolation between the k-points): 62 s on 4 vCPUs (Intel Xeon).", "r²SCAN single point with independent-particle optics (14 atoms, 48 k-points, 1 k-point for the optics, 21 empty bands): 30 s on 4 vCPUs (Intel Xeon).", "Together these used 20 vCPU-minutes."]}}